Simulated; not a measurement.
{"formula": "In3PaSn2Te6", "space_group": "C2/m", "property": "electric field gradients and quadrupole couplings", "method": {"name": "r²SCAN+rVV10", "program": "dft", "known_error": "In our tests on 74 crystals, 83 quadrupole couplings of various elements lay typically 10% from the measured ones, and within 25% four times in five, though small ones can be far off."}, "notes": ["The gradients are for atoms at rest. Vzz is the tensor's principal value of largest size. A coupling is the size of eQVzz/h, for the isotope's tabulated quadrupole moment Q (Stone, IAEA, INDC(NDS)-0833, 2021). A site's number counts its element's sites in the structure's order.", "Spin–orbit coupling is left out, which can move the gradients at and beside In, Pa, Sn and Te. In our tests it moved some heavy elements' by next to nothing, and Bi's in Bi₂Se₃ by over half.", "The remaining notes are on the crystal's structure and ground state.", "Few compounds of Pa have been made, so a missing competing phase is likelier than usual.", "With spin–orbit coupling a gap in r²SCAN+rVV10 is usually too narrow, so it needn't be nearer the real one than the gap without."], "caution": "The crystal's structure or ground state is in some doubt; see the notes after the results.", "structure": {"cell": {"a": 7.804, "b": 13.425, "c": 8.104, "beta": 108.41}, "sites": [["In", "2a", 0, 0, 0], ["In", "4g", 0, 0.3316, 0], ["Pa", "2d", 0, 0.5, 0.5], ["Sn", "4h", 0, 0.1668, 0.5], ["Te", "4i", 0.2615, 0, 0.7323], ["Te", "8j", 0.233, 0.3411, 0.7246]], "relaxed_in": "r²SCAN+rVV10", "starting_structure": "a calculated one from the Alexandria database"}, "values": {"sites": {"In1": {"Vzz_1e21_V_per_m2": 4.2, "asymmetry": 0.08, "Vzz_axis": "towards a neighbouring Te", "isotope": "115In", "quadrupole_coupling_size_MHz": 78.3, "highest_NQR_line_MHz": 13.0}, "In2": {"Vzz_1e21_V_per_m2": -1.8, "asymmetry": 0.33, "Vzz_axis": "towards a neighbouring Te", "isotope": "115In", "quadrupole_coupling_size_MHz": 33.7, "highest_NQR_line_MHz": 5.56}, "Pa": {"Vzz_1e21_V_per_m2": null}, "Sn": {"Vzz_1e21_V_per_m2": -2.14, "asymmetry": 0.4}, "Te1": {"Vzz_1e21_V_per_m2": -14.3, "asymmetry": 0.19}, "Te2": {"Vzz_1e21_V_per_m2": -15.6, "asymmetry": 0.09}}}, "ground_state": {"method": "r²SCAN+rVV10", "program": "dft", "energy_above_hull_meV_per_atom": 64, "magnetic_order": "none"}, "notes_on_the_results": {"notes": ["In 10²¹ V/m², Vzz comes out as +3.27 (asymmetry 0.70) at Pa. That isn't given as a value, since the f shell may be partly filled, and this calculation can't be relied on for which of its orbitals are filled.", "By Löwdin's projections, In1's p orbital along the axis of Vzz holds 0.36 electrons, and the two across it 0.42 each on average; In2's p orbital along the axis of Vzz holds 0.42 electrons, and the two across it 0.39 each on average. These counts move charge from anions to cations, so they compare only between sites with like neighbours, and to about 0.03 electron. In our tests an imbalance of under 0.2 electron followed the gradient poorly.", "The remaining notes are on the crystal's structure and ground state.", "In r²SCAN+rVV10, a gap as narrow as this crystal's is often half the real one, or less."]}, "run_times": {"this_property": ["r²SCAN+rVV10 single point with electric field gradients (12 atoms, 96 k-points): 18 s on 16 vCPUs (AMD EPYC).", "r²SCAN+rVV10 single point (12 atoms, 96 k-points): 30 s on 16 vCPUs (Intel Xeon).", "Together these used 13 vCPU-minutes."]}}